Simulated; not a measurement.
{"formula": "Y2Si2O7", "space_group": "C2/m", "property": "Seebeck coefficient against doping and temperature", "of": {"carriers": "electrons"}, "method": {"name": "Boltzmann equation at a constant relaxation time, on HSE06's bands with spin–orbit coupling, as our own script fitted them to its levels and r²SCAN's", "program": "The DFT code and BoltzTraP2 26.3.1", "known_error": "In our only tests with gaps over 1 eV in r²SCAN, on three oxides and TiCoSb, whose gaps reach 2.2 eV, it fell short of all 14 measured coefficients, typically by a third."}, "notes": ["BoltzTraP2 interpolated the bands from 183 k-points that symmetry leaves distinct, and misses further points near the edges by about 1 meV.", "Each mass is that of one parabolic band with as many electrons and the same conductivity or Seebeck coefficient.", "The values without an axis are for grains of all orientations side by side. In so low a symmetry the axes are the conductivity's principal ones, which are found anew at each doping and temperature.", "While one sign of carrier conducts, the coefficient depends on how the relaxation time changes with energy, and not on its length. The second set of values has scattering in proportion to the density of states, which in doped crystals missed measurements by more, nearly always falling short, and sometimes had the wrong sign.", "Doping only moves the Fermi level in the static crystal's bands, which is crude at 10²¹ per cm³. Phonon drag and polarons are left out, and whether the crystal can be so doped or so heated isn't calculated.", "The remaining notes are on the crystal's structure and ground state.", "The gap in r²SCAN is typically 20 to 30% too narrow, by our tests."], "caution": "Some of these results are doubtful; see the notes after them.", "values": {"net_doping_per_cm3": [1e+18, 1e+19, 1e+20, 1e+21], "seebeck_coefficient_microvolt_per_K": {"300 K": [-413, -221, -73, null], "600 K": [-503, -308, -132, -50], "900 K": [-560, -363, -180, -71]}, "seebeck_coefficient_with_scattering_by_density_of_states_microvolt_per_K": {"300 K": [-363, -177, -46, null], "600 K": [-452, -258, -89, 25], "900 K": [-502, -305, -122, 18]}, "seebeck_coefficient_by_axis_microvolt_per_K": {"best conducting": {"300 K": [-413, -221, -74, null], "600 K": [-504, -309, -134, -63], "900 K": [-564, -368, -186, -90]}, "second": {"300 K": [-413, -222, -73, null], "600 K": [-504, -308, -132, -49], "900 K": [-560, -363, -179, -66]}, "third": {"300 K": [-412, -221, -72, null], "600 K": [-502, -306, -129, -32], "900 K": [-555, -358, -173, -47]}}, "conductivity_over_relaxation_time_1e18_per_ohm_m_s": {"300 K": [0.052, 0.51, 4.9, null], "600 K": [0.05, 0.49, 4.7, 33], "900 K": [0.047, 0.47, 4.5, 31]}, "conductivity_over_relaxation_time_by_axis_1e18_per_ohm_m_s": {"best conducting": {"300 K": [0.055, 0.55, 5.3, null], "600 K": [0.053, 0.53, 5.1, 40], "900 K": [0.051, 0.51, 4.9, 39]}, "second": {"300 K": [0.051, 0.51, 4.9, null], "600 K": [0.049, 0.49, 4.7, 32], "900 K": [0.047, 0.47, 4.5, 30]}, "third": {"300 K": [0.048, 0.48, 4.5, null], "600 K": [0.046, 0.46, 4.3, 26], "900 K": [0.043, 0.42, 4.0, 23]}}, "fermi_level_above_the_conduction_band_bottom_eV": {"300 K": [-0.06, 0.01, 0.14, null], "600 K": [-0.17, -0.05, 0.12, 0.49], "900 K": [-0.31, -0.13, 0.09, 0.47]}, "conductivity_mass_in_electron_masses": {"300 K": [0.55, 0.55, 0.58, null], "600 K": [0.57, 0.57, 0.6, 0.86], "900 K": [0.6, 0.6, 0.63, 0.92]}, "seebeck_mass_in_electron_masses": {"300 K": [0.53, 0.53, 0.54, null], "600 K": [0.54, 0.54, 0.55, 0.85], "900 K": [0.56, 0.56, 0.58, 0.81]}, "highest_power_factor_over_relaxation_time_1e10_W_per_m_K2_s": {"300 K": 3.0, "600 K": 8.3, "900 K": 16}, "doping_at_that_power_factor_per_cm3": {"300 K": 3e+19, "600 K": 9e+20, "900 K": 7e+20}, "seebeck_coefficient_at_that_power_factor_microvolt_per_K": {"300 K": -137, "600 K": -52, "900 K": -83}, "with_a_coefficient_of_at_least_100_microvolt_per_K": {"highest_power_factor_over_relaxation_time_1e10_W_per_m_K2_s": {"600 K": 8.2, "900 K": 16}, "doping_at_that_power_factor_per_cm3": {"600 K": 1e+20, "900 K": 4e+20}, "seebeck_coefficient_at_that_power_factor_microvolt_per_K": {"600 K": -134, "900 K": -101}}, "gap_of_these_bands_eV": 6.6}, "structure": {"cell": {"a": 6.884, "b": 8.992, "c": 4.733, "beta": 101.81}, "sites": [["Y", "4g", 0, 0.3066, 0], ["Si", "4i", 0.2178, 0, 0.4127], ["O", "2c", 0, 0, 0.5], ["O", "4i", 0.3798, 0, 0.7143], ["O", "8j", 0.2357, 0.1489, 0.2224]], "relaxed_in": "r²SCAN", "starting_structure": "a measured one from the Crystallography Open Database"}, "ground_state": {"method": "r²SCAN", "program": "dft", "energy_above_hull_meV_per_atom": 0, "magnetic_order": "none"}, "notes_on_the_results": {"notes": ["The bands are r²SCAN's, corrected by a fit to HSE06's own levels at 60 k-points. Near the edges the fit misses a point that is left out of it by about 2 meV, on average.", "The bands have a gap of 6.60 eV, against a gap of 5.46 eV in r²SCAN with spin–orbit coupling.", "Within 0.3 eV of their bottom, the conduction bands have minima at Γ (one valley).", "A null Seebeck coefficient at one doping is where the Fermi level would lie over 0.5 eV beyond the gap, which wasn't calculated.", "The highest power factor is sought among the dopings of 10¹⁷ to 10²¹ per cm³ that give the coefficient the carriers' own sign, and leave the Fermi level within 0.5 eV of the gap. At 600 and 900 K its coefficient is under 100 μV/K in size, so the carriers' own conduction of heat would leave a poor thermoelectric."]}, "run_times": {"this_property": ["r²SCAN+SOC single point with band energies, 5 runs (11 atoms, 75 k-points): from 11 s (bands at 14 k-points) to 85 s (bands at 34 k-points) on 16 vCPUs, summing to 2.8 min.", "Gaussian-process model of a hybrid's correction to the bands, 3 runs: 1 to 3 s each on 4 vCPUs (AMD EPYC), summing to 6 s.", "HSE06+SOC single point with band energies, 2 runs (11 atoms, 36 k-points, light settings): 3.6 min (bands at 20 k-points) and 14 min (bands at 26 k-points) on 16 vCPUs (AMD EPYC).", "BoltzTraP2, band interpolation and Boltzmann transport (11 atoms, 9 bands, 183 irreducible k-points): 12 s on 4 vCPUs (AMD EPYC).", "BoltzTraP2, band interpolation and search for valleys (11 atoms, 9 bands, 183 irreducible k-points): 5 s on 4 vCPUs (AMD EPYC).", "Together these used 5.5 vCPU-hours."]}}